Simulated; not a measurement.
{"formula": "Ru2Ir", "space_group": "Cmcm", "property": "orbital make-up of the electronic states", "method": {"name": "r²SCAN, with Löwdin's projections of the states", "program": "our DFT code", "known_error": "In our tests on 61 crystals, our DFT code and VASP agreed within 0.05 eV on a centre and 1 point on a share nine times in ten, but another choice of orbitals often changes a share by 10 to 60% of itself, and typically moves a centre by 0.1 eV, or by 0.3 for an early metal's d and 0.7 for a metal's p."}, "notes": ["Our DFT code projects the states on free atoms' orbitals, made orthogonal by Löwdin's method, and our own script averages over energy, so counts and shares are approximate.", "A shell's centre is the mean energy of the middle 80% of its filled states, over all its element's atoms, and its marks are the means around their 10% and 90% points. Its count includes its share of the bonds, so a formally empty shell has one too.", "Energies are from the Fermi level, and states are counted down to −12 eV. A shell may have gaps between its marks, so its centre is a mean and needn't be a level. Weight in a distant band can pull a mark far out, and the centre too.", "Densities of states are of both spins, and are converged to about 5%, except beside narrow peaks and in dips. Those at the Fermi level are averaged over about 0.1 eV, so beside a steep edge they take in its tail.", "The rest of the states lies in shells that aren't named, such as most elements' outer s, or in no orbital, as between the atoms. Most metals' empty p shells aren't projected on, so their neighbours' counts and shares take in part of that weight.", "These states are calculated without spin–orbit coupling, which would split Ir 5d."], "values": {"filled_shells": {"Ru 4d": {"electrons_per_atom": 7.1, "centre_eV": -3.43, "lower_mark_eV": -6.3, "upper_mark_eV": -0.9}, "Ir 5d": {"electrons_per_atom": 7.8, "centre_eV": -4.1, "lower_mark_eV": -6.5, "upper_mark_eV": -1.2}}, "states_at_the_fermi_level_per_eV_per_atom": 0.78, "mean_states_per_eV_per_atom_in_ranges_from_the_fermi_level": {"−1.5 to 0 eV": 0.81, "−0.3 to 0 eV": 0.76, "0 to 0.3 eV": 0.81, "0 to 1.5 eV": 1.34}, "shares_at_the_fermi_level_percent": {"Ru 4d": 66, "Ir 5d": 28, "the rest": 6}, "states_at_the_fermi_level_per_eV_per_atom_of_its_element": {"Ru 4d": 0.78, "Ir 5d": 0.66}}, "structure": {"cell": {"a": 2.714, "b": 14.119, "c": 4.296}, "sites": [["Ru", "4c", 0, 0.0563, 0.25], ["Ru", "4c", 0, 0.7217, 0.25], ["Ir", "4c", 0, 0.3886, 0.25]], "relaxed_in": "r²SCAN", "starting_structure": "a calculated one from the Alexandria database"}, "ground_state": {"method": "r²SCAN", "program": "our DFT code", "energy_above_hull_meV_per_atom": 0, "magnetic_order": "none"}, "notes_on_the_results": {"notes": ["Within 1.5 eV of the Fermi level the density of states, per eV and atom and averaged over about 0.1 eV, is highest (1.89) at +1.30 eV. Within 1.5 eV of the Fermi level it is lowest (0.71) at −0.65 eV."]}, "run_times": {"this_property": ["Our DFT code, r²SCAN single point with density of states (6 atoms, 1,352 k-points, 9,375-point k-mesh for the density of states): 33 s on 16 vCPUs (AMD EPYC)."]}}